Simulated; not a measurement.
{"formula": "Rb2Be2Si2O7", "space_group": "Pnn2", "property": "phonon spectrum", "method": {"name": "harmonic phonons by finite displacements in r²SCAN", "program": "Our DFT code for the forces and phonopy 4.13 for the interpolation, with our own scripts for the force constants and sums", "known_error": "In our tests of r²SCAN, 11 of 136 crystals with a measured structure had an imaginary mode, and in 7 crystals whose lowest mode was at 20i to 73i cm⁻¹, VASP's lay within 9 cm⁻¹ of it."}, "notes": ["The force constants are from frozen waves at 8 distinct wavevectors, on a superlattice that is at least 10 Å across.", "The LO–TO splitting is from Born charges and ε∞ found by perturbation theory in our DFT code with r²SCAN.", "The optical frequencies at Γ are without the shift of the longitudinal modes.", "The zone's boundary is listed only where a wave doubles the cell.", "The dispersion's lines are in the reciprocal axes of the conventional cell, and run from Γ up to the wave that doubles the primitive cell. A point with * is interpolated, which is least sure for the lowest branches, and can make a real mode imaginary. At ζ = 0 the longitudinal modes have their shift for that direction.", "A negative frequency is an imaginary one.", "Wavevectors q are in the reciprocal axes of the conventional cell.", "The remaining notes are on the crystal's structure and ground state.", "The gap in r²SCAN is typically 20 to 30% too narrow, by our tests."], "caution": "Some of these results are doubtful; see the notes after them.", "values": {"has_imaginary_modes": true, "most_imaginary_frequency_cm-1": -21, "most_imaginary_at": "q = (0, 1/2, 1/2)", "highest_frequency_cm-1": 1195, "optical_frequencies_at_gamma_cm-1": [27, 44, 50, 58, 65, 66, 67, 71, 74, 76, 80, 91, 94, 98, 102, 108, 110, 111, 118, 123, 128, 223, 241, 250, 252, 263, 267, 275, 296, 304, 315, 319, 344, 366, 367, 376, 392, 408, 427, 441, 468, 474, 479, 485, 490, 498, 505, 520, 545, 547, 559, 647, 683, 768, 837, 878, 882, 886, 889, 897, 897, 1004, 1016, 1032, 1052, 1052, 1052, 1052, 1055, 1055, 1080, 1086, 1112, 1153, 1167], "highest_longitudinal_frequency_at_gamma_cm-1": 1195, "frequencies_at_zone_boundary_cm-1": {"q = (0, 1/2, 1/2)": [-21, -21, 43, 43, 62, 62, 68, 68, 72, 72, 81, 81, 88, 88, 91, 91, 102, 102, 124, 124, 126, 126, 171, 171, 171, 171, 245, 245, 275, 275, 279, 279, 301, 301, 324, 324, 368, 368, 379, 379, 442, 442, 454, 454, 467, 467, 500, 500, 502, 502, 535, 535, 579, 579, 664, 664, 826, 826, 846, 846, 890, 890, 890, 890, 1025, 1025, 1052, 1052, 1052, 1052, 1062, 1062, 1067, 1067, 1134, 1134, 1161, 1161], "q = (0, 1/2, 0)": [-18, -18, 36, 36, 43, 43, 54, 54, 66, 66, 77, 77, 82, 82, 93, 93, 97, 97, 110, 110, 116, 116, 129, 129, 226, 226, 253, 253, 275, 275, 292, 292, 300, 300, 330, 330, 358, 358, 394, 394, 426, 426, 455, 455, 475, 475, 482, 482, 511, 511, 542, 542, 574, 574, 656, 656, 810, 810, 882, 882, 885, 885, 897, 897, 1017, 1017, 1052, 1052, 1052, 1052, 1055, 1055, 1079, 1079, 1100, 1100, 1162, 1162], "q = (1/2, 1/2, 1/2)": [-17, 14, 50, 52, 56, 64, 70, 74, 79, 80, 81, 84, 86, 88, 94, 94, 100, 104, 108, 117, 127, 130, 227, 244, 249, 269, 274, 279, 285, 302, 302, 307, 319, 323, 337, 350, 358, 365, 375, 393, 412, 421, 430, 438, 440, 442, 501, 503, 525, 530, 535, 537, 546, 559, 628, 631, 777, 778, 813, 814, 897, 899, 899, 899, 1017, 1017, 1050, 1051, 1053, 1053, 1096, 1096, 1098, 1099, 1156, 1156, 1163, 1165], "q = (0, 0, 1/2)": [25, 25, 50, 50, 54, 54, 64, 64, 75, 75, 78, 78, 90, 90, 93, 93, 104, 104, 116, 116, 129, 129, 169, 169, 172, 172, 255, 255, 272, 272, 274, 274, 295, 295, 327, 327, 372, 372, 375, 375, 446, 446, 454, 454, 455, 455, 498, 498, 516, 516, 535, 535, 554, 554, 671, 671, 819, 819, 853, 853, 890, 890, 891, 891, 1023, 1023, 1050, 1050, 1052, 1052, 1057, 1057, 1075, 1075, 1130, 1130, 1183, 1183], "q = (1/2, 1/2, 0)": [31, 31, 39, 39, 67, 67, 80, 80, 82, 82, 83, 83, 90, 90, 100, 100, 101, 101, 188, 188, 198, 198, 202, 202, 205, 205, 258, 258, 280, 280, 288, 288, 330, 330, 338, 338, 359, 359, 380, 380, 422, 422, 425, 425, 451, 451, 519, 519, 535, 535, 539, 539, 558, 558, 617, 617, 767, 767, 809, 809, 907, 907, 908, 908, 1017, 1017, 1051, 1051, 1051, 1051, 1093, 1093, 1094, 1094, 1157, 1157, 1166, 1166], "q = (1/2, 0, 1/2)": [36, 36, 47, 47, 65, 65, 65, 65, 78, 78, 78, 78, 91, 91, 99, 99, 102, 102, 118, 118, 124, 124, 237, 237, 252, 252, 273, 273, 300, 300, 308, 308, 319, 319, 340, 340, 363, 363, 390, 390, 412, 412, 427, 427, 439, 439, 507, 507, 514, 514, 534, 534, 558, 558, 633, 633, 766, 766, 826, 826, 898, 898, 900, 900, 1017, 1017, 1050, 1050, 1053, 1053, 1085, 1085, 1111, 1111, 1153, 1153, 1167, 1167], "q = (1/2, 0, 0)": [38, 38, 58, 58, 62, 62, 71, 71, 78, 78, 85, 85, 94, 94, 97, 97, 109, 109, 187, 187, 194, 194, 204, 204, 205, 205, 259, 259, 278, 278, 290, 290, 324, 324, 340, 340, 358, 358, 384, 384, 418, 418, 432, 432, 442, 442, 512, 512, 531, 531, 547, 547, 555, 555, 619, 619, 761, 761, 817, 817, 897, 897, 920, 920, 1017, 1017, 1051, 1051, 1052, 1052, 1084, 1084, 1103, 1103, 1153, 1153, 1170, 1170]}, "dispersion_cm-1": {"(ζ, 0, 0)": {"ζ = 0": [0, 0, 0, 27, 44, 50, 61, 65, 66, 67, 71, 74, 76, 80, 91, 94, 98, 102, 109, 110, 111, 123, 128, 136, 223, 241, 250, 252, 263, 267, 275, 296, 304, 315, 319, 344, 366, 367, 377, 392, 408, 427, 441, 474, 474, 479, 488, 498, 505, 515, 530, 545, 547, 559, 647, 683, 768, 837, 878, 885, 887, 889, 897, 897, 1004, 1016, 1032, 1052, 1052, 1052, 1053, 1055, 1080, 1086, 1112, 1153, 1167, 1195], "ζ = 1/4*": [25, 37, 51, 52, 60, 64, 67, 71, 73, 78, 82, 84, 88, 91, 101, 101, 103, 111, 123, 127, 144, 150, 195, 200, 239, 247, 248, 257, 266, 268, 276, 284, 289, 316, 323, 323, 360, 362, 381, 400, 405, 428, 444, 457, 459, 464, 502, 510, 519, 528, 537, 545, 555, 558, 608, 665, 748, 817, 828, 854, 887, 899, 901, 928, 1014, 1029, 1046, 1051, 1052, 1054, 1055, 1068, 1089, 1107, 1120, 1155, 1163, 1187], "ζ = 1/2": [38, 38, 58, 58, 62, 62, 71, 71, 78, 78, 85, 85, 94, 94, 97, 97, 109, 109, 187, 187, 194, 194, 204, 204, 205, 205, 259, 259, 278, 278, 290, 290, 324, 324, 340, 340, 358, 358, 384, 384, 418, 418, 432, 432, 442, 442, 512, 512, 531, 531, 547, 547, 555, 555, 619, 619, 761, 761, 817, 817, 897, 897, 920, 920, 1017, 1017, 1051, 1051, 1052, 1052, 1084, 1084, 1103, 1103, 1153, 1153, 1170, 1170]}, "(0, ζ, 0)": {"ζ = 0": [0, 0, 0, 27, 44, 51, 58, 65, 66, 67, 72, 74, 80, 83, 91, 98, 101, 102, 108, 110, 111, 118, 123, 144, 223, 241, 250, 252, 263, 267, 275, 296, 304, 315, 319, 344, 366, 367, 376, 393, 414, 432, 441, 468, 474, 479, 485, 490, 505, 510, 520, 545, 559, 586, 647, 683, 780, 837, 878, 881, 886, 889, 897, 897, 1004, 1032, 1052, 1052, 1052, 1052, 1055, 1055, 1073, 1080, 1087, 1112, 1160, 1167], "ζ = 1/4*": [12, 13, 29, 31, 40, 51, 52, 59, 61, 70, 73, 75, 79, 82, 93, 94, 100, 102, 105, 111, 114, 117, 124, 140, 223, 234, 251, 253, 267, 276, 277, 297, 303, 306, 325, 339, 361, 362, 383, 397, 418, 437, 438, 468, 475, 479, 480, 485, 508, 510, 530, 554, 554, 584, 648, 673, 790, 829, 879, 883, 884, 888, 897, 897, 1008, 1027, 1052, 1052, 1052, 1052, 1055, 1055, 1075, 1080, 1091, 1108, 1161, 1165], "ζ = 11/24*": [-19, -16, 35, 36, 44, 45, 54, 54, 64, 68, 77, 77, 80, 84, 92, 93, 96, 97, 109, 110, 115, 116, 128, 131, 225, 227, 253, 253, 274, 276, 290, 294, 300, 302, 329, 331, 358, 358, 392, 395, 425, 428, 452, 458, 475, 475, 481, 482, 511, 511, 540, 544, 571, 577, 654, 658, 807, 814, 881, 882, 885, 886, 897, 897, 1015, 1018, 1052, 1052, 1052, 1052, 1055, 1055, 1078, 1079, 1098, 1102, 1162, 1163], "ζ = 1/2": [-18, -18, 36, 36, 43, 43, 54, 54, 66, 66, 77, 77, 82, 82, 93, 93, 97, 97, 110, 110, 116, 116, 129, 129, 226, 226, 253, 253, 275, 275, 292, 292, 300, 300, 330, 330, 358, 358, 394, 394, 426, 426, 455, 455, 475, 475, 482, 482, 511, 511, 542, 542, 574, 574, 656, 656, 810, 810, 882, 882, 885, 885, 897, 897, 1017, 1017, 1052, 1052, 1052, 1052, 1055, 1055, 1079, 1079, 1100, 1100, 1162, 1162]}, "(0, 0, ζ)": {"ζ = 0": [0, 0, 0, 27, 44, 50, 58, 66, 66, 67, 71, 74, 76, 80, 91, 94, 99, 102, 108, 110, 118, 123, 128, 131, 223, 241, 250, 252, 263, 267, 275, 296, 304, 315, 319, 344, 366, 368, 376, 392, 408, 427, 441, 468, 474, 485, 490, 498, 505, 517, 520, 545, 547, 563, 647, 683, 768, 837, 881, 884, 886, 889, 897, 897, 1004, 1016, 1032, 1052, 1052, 1052, 1054, 1055, 1080, 1086, 1112, 1153, 1167, 1193], "ζ = 1/4*": [14, 30, 37, 43, 51, 61, 64, 64, 69, 71, 75, 77, 80, 84, 91, 94, 101, 105, 108, 118, 121, 126, 129, 132, 227, 232, 234, 254, 264, 268, 274, 278, 286, 317, 324, 349, 366, 370, 376, 378, 425, 437, 443, 463, 469, 473, 496, 498, 510, 517, 525, 544, 547, 561, 655, 681, 783, 840, 860, 876, 886, 887, 895, 895, 1017, 1019, 1040, 1046, 1052, 1052, 1054, 1054, 1077, 1101, 1101, 1148, 1173, 1191], "ζ = 1/2": [25, 25, 50, 50, 54, 54, 64, 64, 75, 75, 78, 78, 90, 90, 93, 93, 104, 104, 116, 116, 129, 129, 169, 169, 172, 172, 255, 255, 272, 272, 274, 274, 295, 295, 327, 327, 372, 372, 375, 375, 446, 446, 454, 454, 455, 455, 498, 498, 516, 516, 535, 535, 554, 554, 671, 671, 819, 819, 853, 853, 890, 890, 891, 891, 1023, 1023, 1050, 1050, 1052, 1052, 1057, 1057, 1075, 1075, 1130, 1130, 1183, 1183]}}, "density_of_states": {"bin_width_cm-1": 100, "percent_of_modes": [20, 10, 11, 10, 9, 9, 3, 2, 7, 2, 12, 6], "percent_imaginary": 0.2}, "mean_frequency_cm-1": null, "zero_point_energy_meV_per_atom": null, "vibrational_entropy_J_per_K_mol_atoms": null, "isochoric_heat_capacity_J_per_K_mol_atoms": null}, "structure": {"cell": {"a": 5.146, "b": 8.307, "c": 8.917}, "sites": [["Rb", "2a", 0, 0, 0], ["Rb", "2b", 0, 0.5, 0.0518], ["Be", "4c", 0.0026, 0.257, 0.6869], ["Si", "4c", 0.0022, 0.1976, 0.3561], ["O", "2a", 0, 0, 0.3665], ["O", "4c", 0.0765, 0.2634, 0.5208], ["O", "4c", 0.215, 0.2461, 0.8064], ["O", "4c", 0.2166, 0.2499, 0.2334]], "relaxed_in": "r²SCAN", "starting_structure": "a calculated one from the Materials Project"}, "ground_state": {"method": "r²SCAN", "program": "our DFT code", "energy_above_hull_meV_per_atom": 2, "magnetic_order": "none"}, "notes_on_the_results": {"notes": ["There are imaginary modes at 3 of the 8 wavevectors that were calculated. The lowest calculated mode is 21i cm⁻¹ at q = (0, 1/2, 1/2). It has 61% of its kinetic energy on O and 33% on Rb. O moves furthest. So the crystal would probably distort at 0 K, unless zero-point motion prevents it. Heat can make such a structure stable, which harmonic phonons can't show.", "The sums over the modes don't count as values, since they need every mode to be real. With every imaginary mode, which is 0.2% of all, taken as a real one of the same size, the sums over the zone give a mean frequency of 478 cm⁻¹, a zero-point energy of 88.9 meV per atom, and at 298 K an entropy of 20.7 and a heat capacity of 16.4 J/(K·mol of atoms). The lowest gap in the spectrum runs from 586 to 596 cm⁻¹."]}, "run_times": {"this_property": ["Our DFT code, r²SCAN single point (26 atoms, 32 k-points): 20 s on 4 vCPUs (AMD EPYC).", "Our DFT code, r²SCAN single point, 183 runs: from 6 s (26 atoms, 32 k-points) to 21 s (52 atoms, 16 k-points) on 16 vCPUs (AMD EPYC), summing to 41 min.", "Our DFT code, r²SCAN DFPT permittivity and Born charges with their ground state (26 atoms, 24 k-points, further k-points of its own for the field's response): 18 s on 16 vCPUs (AMD EPYC).", "phonopy, phonon spectrum and thermal properties from given force constants (26 atoms): 11 s on 4 vCPUs (Intel Xeon).", "phonopy, phonon density of states from given force constants (26 atoms): 2 s on 4 vCPUs (Intel Xeon).", "phonopy, phonon dispersion from given force constants (26 atoms): 2 s on 4 vCPUs (Intel Xeon).", "Together these used 11 vCPU-hours."]}}